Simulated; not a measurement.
{"formula": "TiVPd", "space_group": "P4/nmm", "property": "electric field gradients and quadrupole couplings", "method": {"name": "r²SCAN", "program": "our DFT code", "known_error": "In our tests on 74 crystals, none a known magnet or with a U, 83 quadrupole couplings lay typically 10% from the measured ones, but small ones can be far off, and in four salts with nearly degenerate d orbitals Fe's Mössbauer splittings were mostly 1.6 to 3 times too large."}, "notes": ["The gradients are for atoms at rest. Vzz is the tensor's principal value of largest size. A coupling is the size of eQVzz/h, for the isotope's tabulated quadrupole moment Q (Stone, IAEA, INDC(NDS)-0833, 2021).", "The gradient at Pd is what is left of large parts that cancel. In our repeats of gradients over 0.3 × 10²¹ V/m² that passed our other checks, our DFT code's and VASP's sizes differed by over a quarter at 3 of 36 sites of Pd and 12 of 55 of Pt.", "The gradients are those of the magnetic state, whose order, uneven filling of the orbitals or slight distortion can give a site a gradient or an asymmetry that the structure's symmetry forbids. Where it makes a site's atoms differ, the largest is given. An NQR line leaves out the hyperfine field of that order, which would split it."], "caution": "Some of these results are doubtful; see the notes after them.", "structure": {"origin_choice": 2, "cell": {"a": 3.18, "c": 8.889}, "sites": [["Ti", "2c", 0.25, 0.25, 0.247], ["V", "2c", 0.25, 0.25, 0.5677], ["Pd", "2c", 0.25, 0.25, 0.9003]], "relaxed_in": "r²SCAN", "starting_structure": "a calculated one from the Alexandria database"}, "values": {"sites": {"Ti": {"Vzz_1e21_V_per_m2": -0.44, "asymmetry": 0.8, "isotope": "49Ti", "quadrupole_coupling_size_MHz": 2.65, "highest_NQR_line_MHz": 0.529}, "V": {"Vzz_1e21_V_per_m2": 2.53, "asymmetry": 0.02, "Vzz_axis": "along c (towards a neighbouring Ti)", "isotope": "51V", "quadrupole_coupling_size_MHz": 3.18, "highest_NQR_line_MHz": 0.682}, "Pd": {"Vzz_1e21_V_per_m2": -10.5, "asymmetry": 0.0, "isotope": "105Pd", "quadrupole_coupling_size_MHz": 168, "highest_NQR_line_MHz": 50.4}}}, "ground_state": {"method": "r²SCAN", "program": "our DFT code", "energy_above_hull_meV_per_atom": 12, "magnetic_order": "antiferromagnetic"}, "notes_on_the_results": {"notes": ["By Löwdin's projections, V's d orbitals hold 3.99 electrons, and dxy + dx²−y² − (dxz + dyz)/2 − dz² is +0.10, with z along the axis of Vzz. These counts move charge from anions to cations, so they compare only between sites with like neighbours, and to about 0.03 electron. A positive imbalance makes Vzz more positive, but uneven p orbitals, which aren't counted, often outweigh it.", "At Ti and Pd, a coarser mesh of k-points may change the gradient by up to a quarter, or by 0.04 × 10²¹ V/m² where it is small.", "The remaining notes are on the crystal's structure and ground state.", "Only some starts reach its moments, and DFT often gives such a metal moments that the real one lacks, so this one's may not be real."]}, "run_times": {"this_property": ["Our DFT code, r²SCAN single point with electric field gradients, 2 runs (12 atoms, spin-polarised): 40 s (486 k-points) and 73 s (1,000 k-points) on 16 vCPUs (AMD EPYC).", "Our DFT code, r²SCAN single point (12 atoms, 486 k-points, spin-polarised): 50 s on 16 vCPUs (AMD EPYC).", "Together these used 43 vCPU-minutes."]}}